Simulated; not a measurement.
{"formula": "Ba2PaSb3", "space_group": "C2/m", "property": "Mössbauer parameters", "of": {"nucleus": "121Sb"}, "method": {"name": "r²SCAN+rVV10", "program": "dft", "known_error": "In our tests its isomer shifts missed 16 measured ones by 0.5 mm/s on average, and its quadrupole couplings missed 83 measured ones of various elements, three of them Sb's, by 10% in the median."}, "notes": ["The parameters are for atoms at rest. Velocities are for the γ ray of 37.13 keV. The coupling is eQVzz, for the ground level's tabulated quadrupole moment Q of −543 mb (Stone, IAEA, INDC(NDS)-0833, 2021). A site's number counts its element's sites in the structure's order.", "The isomer shift is against InSb, from the density at the nucleus by a straight line that is fitted to the measured shifts of 16 sites. In our tests that line put InSb itself at +0.47 mm/s, and not at zero. How well it ranks similar crystals hasn't been tested.", "Spin–orbit coupling is left out, which can move the gradients at and beside Pa and Sb. In our tests it moved some heavy elements' by next to nothing, and Bi's in Bi₂Se₃ by over half.", "Where the asymmetry is near 1, the signs and Vzz's axis say little.", "The remaining notes are on the crystal's structure and ground state.", "Few compounds of Pa have been made, so a missing competing phase is likelier than usual.", "Without spin–orbit coupling, a narrow gap in r²SCAN+rVV10 of a compound of Sb, Te, Hg or Tl can be too wide as well as too narrow."], "values": {"sites": {"Sb1": {"isomer_shift_mm_per_s": 0.8, "quadrupole_coupling_mm_per_s": 1.02, "Vzz_1e21_V_per_m2": -2.33, "asymmetry": 0.81, "Vzz_axis": "along b"}, "Sb2": {"isomer_shift_mm_per_s": 0.79, "quadrupole_coupling_mm_per_s": 1.02, "Vzz_1e21_V_per_m2": -2.33, "asymmetry": 0.29, "Vzz_axis": "at 35° to its shortest bond (to Pa)"}}, "mean_isomer_shift_mm_per_s": 0.79}, "structure": {"cell": {"a": 8.158, "b": 14.127, "c": 8.34, "beta": 109.15}, "sites": [["Ba", "2a", 0, 0, 0], ["Ba", "2d", 0, 0.5, 0.5], ["Ba", "4g", 0, 0.3419, 0], ["Pa", "4h", 0, 0.1682, 0.5], ["Sb", "4i", 0.2055, 0, 0.7107], ["Sb", "8j", 0.2447, 0.1825, 0.2844]], "relaxed_in": "r²SCAN+rVV10", "starting_structure": "a calculated one from the Alexandria database"}, "ground_state": {"method": "r²SCAN+rVV10", "program": "dft", "energy_above_hull_meV_per_atom": 0, "magnetic_order": "none"}, "notes_on_the_results": {"notes": ["By Löwdin's projections, Sb1's valence shell holds 1.50 s and 3.74 p electrons, of which the p orbital along the axis of Vzz holds 1.24 electrons, and the two across it 1.25 each on average; Sb2's valence shell holds 1.51 s and 3.74 p electrons, of which the p orbital along the axis of Vzz holds 1.24 electrons, and the two across it 1.25 each on average. These counts move charge from anions to cations, so they compare only between sites with like neighbours, and to about 0.03 electron. In our tests an imbalance of under 0.2 electron followed the gradient poorly. In a few test crystals an s electron was worth about −19 mm/s of shift, and a p electron +1."]}, "run_times": {"this_property": ["r²SCAN+rVV10 single point with electric field gradients (12 atoms, 100 k-points): 36 s on 16 vCPUs (Intel Xeon).", "r²SCAN+rVV10 single point (12 atoms, 100 k-points): 19 s on 16 vCPUs (AMD EPYC).", "Together these used 15 vCPU-minutes."]}}